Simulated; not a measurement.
{"material": "amorphous Hf₈₇Si₁₃ oxide", "family": "amorphous high-κ oxides", "design": {"base": "Hf", "second": "Si", "second_percent": 13, "third": null, "third_percent": 0, "fourth": null, "fourth_percent": 0, "nitrogen": 0}, "nominal_atomic_percent": {"Hf": 29.0, "O": 66.67, "Si": 4.33}, "method": "One cell of this glass, which learned potentials quenched from the melt and DFT then relaxed. One cell's values scatter about the glass's. Springs kept the hot anions from pairing. So fast a quench leaves more disorder than a real glass has, and the composition may really crystallise or unmix. VASP then calculated the cells in r²SCAN+rVV10 at one k-point, without spin. A cell counts as relaxed if no force is over 0.15 eV/Å. A learned potential proposes how the ions follow a strain or a field, and directions in which it slides are pinned. That can leave one cell's modulus a fifth too high. The moduli are Voigt's averages, an upper bound. Neighbours are counted within 1.32 times the cation's usual distance to its three nearest anions, and their means are over the cations. The mean bond length averages each kind of bond's median. The formation energy is from the elements' crystals and molecules, whose runs had their own cutoff and k-meshes, with no correction. The electrons' responses are plain r²SCAN's. The spectrum is of independent electrons on a finer mesh, with the empty bands raised by HSE06's shift. Tauc's line is fitted where α is 30,000 to 200,000 per cm, and no gap is given where it ends well below the cells' lowest transitions. The index is at 633 nm, from ε∞ in a finite field, with that spectrum's dispersion.", "check_against_measurements": {"summary": "Against measurements on dense films and bulk glasses of oxides and oxynitrides, this method's mean error, and its root-mean-square error in a change, were: density 1% low and 5% (45 cases); Young's modulus 18% low and 21% (29 cases); index 1% high and 3% (34 cases); dielectric constant κ 3% low and 37% (76 cases); Tauc gap 13% low and 23% (31 cases, and 1 with no value). Over amorphous materials of all sorts, they were 1% high and 2% for 50 bond lengths, and 1% high and 13% for 53 coordination numbers. No formation energy or thermal conductivity was compared.", "properties": {"density": {"bar": "met", "least_change_taken_as_resolved": "12%"}, "Young's modulus": {"bar": "missed, with an error in a change of 21% (23% among films), against a bar of 11% and 64% for predicting no change", "least_change_taken_as_resolved": "26%"}, "refractive index": {"bar": "missed, with an error in a change of 4.1% among films, against a bar of 3.5% and 19% for predicting no change", "least_change_taken_as_resolved": "7%"}, "dielectric constant κ": {"bar": "missed, with an error in a change of 37% (45% among films), against a bar of 15% and 90% for predicting no change", "least_change_taken_as_resolved": "57%"}, "Tauc gap": {"bar": "missed, with an error in a change of 23%, against a bar of 9% and 39% for predicting no change", "least_change_taken_as_resolved": "26%"}, "mean bond length": {"bar": "missed, with an error in a change of 2.7% among films, against a bar of 2% and 22% for predicting no change", "least_change_taken_as_resolved": "4%"}, "mean coordination number": {"bar": "missed, with an error in a change of 13% (15% among films), against a bar of 10% and 69% for predicting no change", "least_change_taken_as_resolved": "17%"}}}, "atoms_in_the_cell": {"Hf": 29, "O": 66, "Si": 4}, "density_g_per_cm3": 8.497, "youngs_modulus_gpa": 119.042, "mean_coordination": 5.939, "mean_bond_length_angstrom": 2.057, "formation_energy_ev_per_atom": -3.616, "static_dielectric_constant": 17.15, "refractive_index": 2.02, "tauc_gap_ev": 5.416, "bulk_modulus_gpa": 110.394, "shear_modulus_gpa": 45.082, "electronic_dielectric_constant": 3.968, "hse06_gap_between_levels_at_gamma_ev": 5.479, "failures": [], "structure_from_the_learned_potential": {"cubic_cell_side_angstrom": 10.785, "positions_angstrom": {"Hf": [[7.531, 0.278, 8.846], [6.591, 8.922, 0.37], [10.112, 9.707, 9.971], [8.669, 5.464, 6.544], [4.183, 4.022, 2.718], [1.438, 3.821, 6.788], [10.608, 4.705, 3.403], [7.401, 2.943, 0.7], [2.03, 9.302, 5.362], [2.795, 8.946, 10.378], [9.935, 2.771, 8.906], [10.204, 8.831, 6.795], [0.435, 6.261, 9.118], [8.337, 5.96, 0.532], [8.263, 7.532, 3.75], [4.752, 5.062, 10.35], [4.993, 9.768, 7.407], [1.377, 1.542, 2.771], [1.817, 1.337, 10.07], [7.544, 1.695, 5.96], [2.625, 6.753, 2.508], [3.711, 1.474, 5.139], [5.2, 3.997, 6.561], [0.14, 8.794, 2.73], [4.961, 7.092, 4.739], [7.213, 4.205, 3.8], [3.148, 7.087, 7.601], [3.858, 9.849, 2.257], [9.053, 0.821, 3.244]], "O": [[7.517, 7.443, 1.656], [10.332, 8.681, 0.792], [3.759, 5.686, 3.827], [8.137, 2.532, 4.16], [10.715, 2.399, 6.932], [3.244, 2.359, 3.268], [1.358, 7.938, 6.869], [7.321, 0.328, 4.332], [4.223, 8.065, 3.144], [6.455, 8.665, 4.437], [2.376, 10.462, 3.592], [1.466, 5.134, 2.406], [8.928, 5.194, 4.564], [0.752, 10.547, 6.797], [2.107, 8.495, 1.528], [8.803, 3.648, 10.272], [3.579, 8.885, 8.516], [6.709, 0.039, 7.008], [8.431, 4.593, 2.031], [5.913, 9.919, 9.3], [1.71, 7.784, 3.946], [6.326, 1.818, 10.012], [10.548, 2.666, 3.159], [4.813, 0.047, 3.959], [1.455, 1.598, 5.08], [6.099, 9.99, 2.101], [8.208, 1.462, 1.598], [3.821, 8.309, 5.978], [1.989, 5.421, 7.849], [0.006, 9.199, 4.871], [6.056, 3.536, 2.161], [10.317, 1.073, 9.833], [4.981, 3.645, 8.619], [5.266, 3.87, 4.446], [3.7, 1.302, 9.108], [9.087, 9.998, 8.065], [6.617, 4.95, 10.759], [4.248, 3.167, 0.158], [3.073, 0.039, 0.697], [8.861, 9.369, 3.185], [10.11, 4.885, 7.837], [6.09, 8.075, 7.286], [10.28, 7.935, 8.729], [2.174, 7.096, 9.709], [0.717, 4.631, 5.169], [8.148, 10.113, 10.572], [7.274, 3.883, 6.108], [1.512, 2.223, 0.96], [4.428, 5.861, 6.412], [10.017, 6.901, 2.96], [7.207, 7.396, 9.818], [3.957, 5.593, 1.263], [4.852, 6.521, 8.946], [7.133, 5.758, 7.782], [1.216, 3.011, 8.97], [8.908, 7.422, 5.972], [5.481, 1.967, 6.069], [3.445, 10.726, 6.334], [1.32, 10.136, 9.694], [10.202, 5.894, 10.703], [8.277, 1.986, 7.888], [3.269, 3.19, 6.293], [0.024, 0.093, 2.471], [4.594, 8.622, 0.512], [6.683, 6.197, 4.203], [9.546, 0.8, 5.374]], "Si": [[6.259, 10.11, 3.735], [6.378, 7.008, 8.449], [0.213, 1.082, 6.023], [4.793, 2.329, 9.637]]}}, "structure_relaxed_by_dft": {"cubic_cell_side_angstrom": 10.743, "positions_angstrom": {"Hf": [[7.507, 0.276, 8.814], [6.575, 8.867, 0.354], [10.09, 9.677, 9.938], [8.645, 5.421, 6.444], [4.034, 4.021, 2.727], [1.456, 3.802, 6.826], [10.657, 4.701, 3.433], [7.27, 2.947, 0.691], [2.045, 9.326, 5.357], [2.758, 8.915, 10.343], [9.875, 2.802, 8.893], [10.169, 8.786, 6.763], [0.424, 6.228, 9.107], [8.246, 5.869, 0.428], [8.281, 7.452, 3.669], [4.597, 5.035, 10.273], [4.944, 9.783, 7.386], [1.36, 1.539, 2.76], [1.803, 1.368, 10.054], [7.542, 1.681, 5.939], [2.673, 6.737, 2.581], [3.78, 1.581, 5.141], [5.25, 4.044, 6.553], [0.221, 8.794, 2.74], [5.007, 7.129, 4.78], [7.118, 4.164, 3.738], [3.126, 7.079, 7.569], [3.852, 9.832, 2.238], [9.003, 0.834, 3.196]], "O": [[7.505, 7.366, 1.624], [10.367, 8.647, 0.786], [3.895, 5.706, 3.846], [8.049, 2.503, 4.097], [10.694, 2.381, 6.946], [3.255, 2.248, 3.234], [1.354, 7.925, 6.851], [7.313, 0.304, 4.326], [4.232, 8.057, 3.147], [6.491, 8.606, 4.378], [2.279, 10.329, 3.511], [1.752, 4.891, 2.612], [8.91, 5.107, 4.474], [0.766, 10.507, 6.769], [2.126, 8.424, 1.537], [8.671, 3.696, 10.21], [3.559, 8.866, 8.496], [6.707, 0.024, 6.982], [8.26, 4.565, 1.974], [5.9, 9.861, 9.271], [1.733, 7.724, 4.003], [6.255, 1.804, 9.945], [10.493, 2.678, 3.174], [4.791, 0.025, 3.962], [1.476, 1.592, 5.051], [6.102, 9.954, 2.077], [8.132, 1.467, 1.556], [3.818, 8.341, 5.976], [1.98, 5.418, 7.846], [0.017, 9.192, 4.848], [5.907, 3.519, 2.117], [10.277, 1.112, 9.833], [4.921, 3.632, 8.556], [5.176, 3.711, 4.446], [3.672, 1.229, 8.997], [9.081, 9.981, 8.028], [6.469, 4.92, 10.669], [4.097, 3.111, 0.088], [3.008, 0.082, 0.71], [8.869, 9.289, 3.151], [10.037, 4.882, 7.824], [6.046, 8.063, 7.224], [10.239, 7.907, 8.715], [2.18, 7.054, 9.692], [0.674, 4.65, 5.238], [8.127, 10.053, 10.53], [7.282, 3.838, 6.043], [1.453, 2.282, 0.967], [4.407, 5.874, 6.395], [10.101, 6.829, 2.958], [7.205, 7.339, 9.725], [3.919, 5.593, 1.259], [4.826, 6.515, 8.911], [7.035, 5.698, 7.647], [1.215, 3.062, 8.953], [8.918, 7.364, 5.913], [5.494, 1.973, 6.18], [3.44, 0.011, 6.284], [1.319, 10.129, 9.634], [10.17, 5.821, 10.697], [8.258, 1.992, 7.878], [3.277, 3.237, 6.295], [0.004, 0.113, 2.414], [4.568, 8.643, 0.507], [6.704, 6.126, 4.334], [9.523, 0.836, 5.333]], "Si": [[6.247, 10.062, 3.711], [6.336, 6.966, 8.367], [0.229, 1.091, 5.999], [4.725, 2.299, 9.543]]}}, "run_times": ["melt and quench on the learned potential PET-MAD-S 1.6 (with VASP's single points, to correct its pressure), 6 runs (99 to 102 atoms): 3,299 to 7,846 s each on 4 vCPUs (AMD EPYC, Intel Xeon).", "r²SCAN+rVV10 relaxation in VASP, 6 runs (99 to 102 atoms): 262 to 2,889 s each on 16 vCPUs (AMD EPYC, Intel Xeon).", "r²SCAN response to a field in VASP, 4 runs (99 to 102 atoms): 1,080 to 2,106 s each on 16 vCPUs (AMD EPYC, Intel Xeon).", "r²SCAN+rVV10 force constants in VASP, 4 runs (99 to 102 atoms): 465 to 828 s each on 16 vCPUs (AMD EPYC, Intel Xeon).", "r²SCAN+rVV10 elastic constants in VASP, 6 runs (99 to 102 atoms): 821 to 1,371 s each on 16 vCPUs (AMD EPYC, Intel Xeon).", "HSE06 levels in VASP, 4 runs (99 to 102 atoms): 120 to 216 s each on 16 vCPUs (AMD EPYC, Intel Xeon).", "r²SCAN optical spectrum in VASP, 4 runs (99 to 102 atoms): 606 to 783 s each on 16 vCPUs (AMD EPYC, Intel Xeon)."]}